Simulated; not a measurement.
{"formula": "YCoFeO5", "space_group": "P2_1/c", "property": "magnetic ground state among collinear orders", "method": {"name": "r²SCAN+U (U = 2.3 eV on Co and 2.5 eV on Fe)", "program": "dft", "known_error": "On oxides and halides with a U in our tests, it told rightly whether a magnet has a net moment or is an antiferromagnet in 158 of 184, missed measured ordered moments by 0.3 μB on average, and gave an order to 10 of 11 that really have none. Its competing phases and elements may have used any of our builds. Put on one zero, their energies agreed within 0.13 meV per atom in nine of ten, but about one magnetic run in fifty ended in another state."}, "notes": ["The moments are spins alone, and a site's is that within a sphere whose radius is about 0.4 of its atom's shortest bond.", "A label such as O1 counts that element's sites, in the structure's order.", "In our tests on oxides, the gap in r²SCAN with a U missed measured ones by 0.5 eV on average, and was about as often too wide as too narrow.", "With a U, an order of the d orbitals can distort a crystal far more than it really does."], "caution": "Some of these results are doubtful; see the notes after them.", "structure": {"cell": {"a": 5.674, "b": 7.24, "c": 8.473, "beta": 90.16}, "sites": [["Y", "4e", 0.0017, 0.1351, 0.1698], ["Co", "4e", 0.25, 0.501, 0.9998], ["Fe", "4e", 0.4994, 0.1116, 0.8539], ["O", "4e", 0.0054, 0.1583, 0.4438], ["O", "4e", 0.241, 0.1031, 0.7027], ["O", "4e", 0.2434, 0.6036, 0.7985], ["O", "4e", 0.2664, 0.5005, 0.5002], ["O", "4e", 0.4954, 0.6478, 0.0663]], "relaxed_in": "r²SCAN+U (U = 2.3 eV on Co and 2.5 eV on Fe)", "starting_structure": "a guess, made by putting other elements into another crystal's structure, and relaxing or resizing it with learned potentials"}, "values": {"magnetic_order": "antiferromagnetic", "kind_of_order_is_decided_in_this_method": true, "net_moment_μB_per_formula_unit": 0.0, "site_moments_μB": {"Co": [0.94, -0.94], "Fe": [3.79, -3.79], "O1": [0.05, -0.05], "O5": [0.04, -0.04], "O2": [0.08, -0.08], "O3": [0.1, -0.1]}, "list_of_orders": [{"order": "the ground state's order (spins opposed in half of the Co–Co pairs at 2.85 Å, all of the Fe–Fe pairs at 2.94 Å, half of the Co–Fe pairs at 3.39 Å, none at 4.80 Å and all at 4.81 Å)", "energy_meV_per_magnetic_atom": -13.9}, {"order": "spins opposed in all of the Co–Co pairs at 2.85 Å, all of the Fe–Fe pairs at 2.94 Å, half of the Co–Fe pairs at 3.39 Å, none at 4.80 Å and all at 4.81 Å", "energy_meV_per_magnetic_atom": -13.8}, {"order": "spins opposed in all of the Co–Co pairs at 2.85 Å, half of the Fe–Fe pairs at 2.94 Å, half of the Co–Fe pairs at 3.39 Å, 1/4 at 4.80 Å and 3/4 at 4.81 Å", "energy_meV_per_magnetic_atom": -7.5}, {"order": "parallel spins", "energy_meV_per_magnetic_atom": 0}, {"order": "Co opposed to Fe (spins opposed in none of the Co–Co pairs at 2.85 Å, none of the Fe–Fe pairs at 2.94 Å, all of the Co–Fe pairs at 3.39 Å, all at 4.80 Å and all at 4.81 Å)", "energy_meV_per_magnetic_atom": 2.3}]}, "ground_state": {"method": "r²SCAN+U", "program": "dft", "energy_above_hull_meV_per_atom": 8}, "notes_on_the_results": {"notes": ["By their coarse meshes of k-points, the list's energies can be several meV off.", "The crystal's structure is within 0.1 Å of space group Pbam.", "The crystal's relaxation began in space group Pbam with 32 atoms in the primitive cell, and didn't keep that symmetry.", "Spins are opposed in half of the Co–Co pairs at 2.84 Å and in all of the Fe–Fe pairs at 2.96 Å. The spins form (102) layers 1.6 to 1.8 Å apart, two up and two down.", "This is the lowest state found from 60 collinear starts. The list's distances and energies, per Co or Fe atom, are from rougher runs with fewer k-points, on the structure relaxed from parallel spins. With the two compared states relaxed and with the full k-points, this state lies 15.2 meV per Co or Fe atom below parallel spins. The list leaves out further states, from −6.9 up.", "The electrons with a U may settle in several states, and this is the lowest that a search found in this cell. The orbitals with a U have less symmetry than the starting structure, and the atoms were free to follow. A run that starts from free atoms' orbitals, with high parallel spins, ends instead in a metal. That lies 111 meV per atom above the lowest state that a search of the orbitals finds, with both on a starting guess that a learned potential had relaxed and DFT hadn't."]}}